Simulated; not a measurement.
{"formula": "MgMn3CrO8", "space_group": "Cm", "property": "altermagnetism and spin splitting", "method": {"name": "r²SCAN+U (U = 1.7 eV on Mn and 1 eV on Cr)", "program": "dft", "known_error": "Its classing of a given order agreed with a second analysis for all 137 antiferromagnets in our tests, so it is as sure as the calculated order and structure."}, "notes": ["These values belong to the calculated collinear order, which may well not be the real one, and another order would have others.", "The remaining notes are on the crystal's structure and ground state.", "In our tests on oxides, the gap in r²SCAN with a U missed measured ones by 0.5 eV on average, and was about as often too wide as too narrow.", "r²SCAN+U can choose the wrong magnetic order, or give one to a crystal that really has none."], "caution": "The crystal's structure or ground state is in some doubt; see the notes after the results.", "structure": {"cell": {"a": 10.148, "b": 5.749, "c": 5.814, "beta": 123.03}, "sites": [["Mg", "2a", 0, 0, 0], ["Mn", "2a", 0.3842, 0, 0.1288], ["Mn", "4b", 0.1314, 0.2557, 0.6225], ["Cr", "2a", 0.3836, 0, 0.6217], ["O", "2a", 0.1268, 0, 0.838], ["O", "2a", 0.1464, 0, 0.4118], ["O", "2a", 0.6156, 0, 0.8245], ["O", "2a", 0.6452, 0, 0.4271], ["O", "4b", 0.3618, 0.2271, 0.8609], ["O", "4b", 0.4125, 0.2239, 0.3963]], "relaxed_in": "r²SCAN+U (U = 1.7 eV on Mn and 1 eV on Cr)", "starting_structure": "a calculated one from the Materials Project"}, "values": {"is_altermagnet": false, "largest_spin_moment_within_a_sphere_μB": 3.35}, "ground_state": {"method": "r²SCAN+U", "program": "dft", "energy_above_hull_meV_per_atom": 47, "magnetic_order": "antiferromagnetic"}, "notes_on_the_results": {"notes": ["In the calculated order, spins are parallel out to 2.88 Å, and opposed in all of the Cr–Mn1 pairs at 2.94 Å and in all of the Cr–Mn2 pairs at 2.95 Å. An element's sites are numbered as they come in the structure. The real crystal's pattern can be another.", "It isn't an altermagnet, since a translation takes one spin's atoms to the other's, which makes the two spins' bands the same at every k-point. None of the orders that were searched is one.", "The remaining notes are on the crystal's structure and ground state.", "Learned potentials relaxed some other structures of this formula and put them higher, and DFT didn't calculate them, so one may still be lower."]}}